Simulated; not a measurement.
{"series": "Permittivity and gap: rutile TiO₂ with 1 Sc for Ti in 8 formula units, made neutral, in the lowest arrangement found, stress-free", "what_changes": "what makes it neutral", "about": "These values are gathered from the members' own records, and the series may have further members that aren't given here. A pair of members is compared in the methods that have both. The methods disagree on it if two put it in opposite orders, each by more than any stated margin, and it's otherwise too close to tell if one is within that margin. Signs are counted likewise. A percentage is null where the mean size is within the margin. Agreement between methods doesn't show that they're right.", "quantities": [{"quantity": "1000 over the mean static permittivity", "methods_and_checks": ["DFT in VASP at 0 K, in small ordered cells, from structures that the learned potential PET-MAD proposed. Each functional has its own relaxations. A ferroelectric cell's permittivity is that of one frozen domain. So a dopant or strain that makes it more polar can lower it here, and yet raise it at room temperature, by bringing the Curie point nearer. No such permittivity has a check against measurements. Of the checks against measurements that bear on such cells, r²SCAN+rVV10 passed 1 and missed 3, as the members' records say. It missed the check of changes with doping and alloying. A doped cell is one arrangement in one shape of cell, either of which can decide the sign of a change. Undoped rutile TiO₂ is much too soft here. Its permittivity in r²SCAN+rVV10 is about 270 along a and 440 along c, against a measured 90 and 167 at room temperature, and 115 and 251 at 4 K (Samara and Peercy). So it probably turns polar too readily with strain or dopants. In PBEsol even the stress-free crystal distorts, by its vibration at (½, ½, ¼), which the real one doesn't."]}, {"quantity": "the permittivity between fields of ±1 MV/cm along the most polarisable axis", "methods_and_checks": ["DFT in VASP at 0 K, in small ordered cells, from structures that the learned potential PET-MAD proposed. Each functional has its own relaxations. Of the checks against measurements that bear on such cells, r²SCAN+rVV10 passed none and missed 1, as the members' records say. A doped cell is one arrangement in one shape of cell, either of which can decide the sign of a change."], "agreement": {"margin": 5.3, "all methods": {"on_each_pair's_order": {"agree": 23, "disagree": 1, "too_close_to_tell": 4}}}}, {"quantity": "the gap, in eV", "methods_and_checks": ["DFT in VASP at 0 K, in small ordered cells, from structures that the learned potential PET-MAD proposed. Each functional has its own relaxations, but for the hybrids and any G₀W₀, which are on the r²SCAN+rVV10 structures. Of the checks against measurements that bear on such cells, HSE06 passed 1 and missed none, as the members' records say. A doped cell is one arrangement in one shape of cell, either of which can decide the sign of a change."], "agreement": {"margin": 0.02, "all methods": {"on_each_pair's_order": {"agree": 18, "disagree": 3, "too_close_to_tell": 7}}}}]}